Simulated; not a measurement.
{"material": "amorphous Y₀.₇Mg₀.₃O₁.₃₅ on GaN", "family": "amorphous insulators on GaN and silicon carbide", "design": {"channel": "GaN", "host": "Y", "guest": "Mg", "share": 0.3, "nitrogen": 0}, "what": "one cell of amorphous Y₀.₇Mg₀.₃O₁.₃₅", "formula": "Mg13Y30O58", "method": "Quenched from the melt with the learned potential PET-MAD, which also gave the vibrations, and relaxed with its cell in r²SCAN (our DFT code). The gap with vibrations is from one snapshot, so its difference from the gap at rest is noisy. A gap is at Γ. It passes over one filled level for every 20 anions, and up to as many empty ones that are spread over fewer than ten atoms. The optical permittivity is from r²SCAN in VASP.", "check_against_measurements": {"summary": "Barriers for holes were compared with 18 photoemission values from three groups, mostly of simple oxides on GaN. A change of insulator within one group's values was 0.63 eV off, against 1.03 eV for predicting no change, but among the metal oxides alone it was hardly better than predicting no change. Barriers for electrons failed the same check (1.6 eV off, no better than no change), and oxynitrides, the interface's own dipole and the other properties are unchecked.", "properties": {"barrier for holes": {"bar": "missed, with an error in a change of 0.63 eV, where 0.5 was allowed and predicting no change gives 1.03", "least_change_taken_as_resolved": "0.65 eV"}}, "failed": {"barrier for electrons": "an error in a change of 1.63 eV, against a bar of 0.50 and 1.60 for predicting no change"}}, "known_limit": "Against 12 measured cases on GaN and SiC, ten of this method's conduction edges were within about 0.8 eV, as often high as low. MgO's was about 3 eV too low, and that of an oxide of Al and Ti 1.5 eV too high. So a change in the barrier for electrons between insulators was no better than predicting none.", "caveats": ["By our own rule, a cell is partly crystallised if its cations' strongest Bragg peak is over half a perfect crystal's. Glassy ones have 0.15 to 0.4 of it, and some lie between.", "The hybrid's gaps of these glasses can miss those of real films by about 2 eV either way. Silica's is 9.9 eV against a measured 8.9 (Afanas'ev and Stesmans, 2000), and MgO's barriers on GaN are 2.3 eV for holes and 0.1 for electrons, against a measured 1.2 and 2.8 (Supardan and colleagues, 2019)."], "quench_ps": 14.1, "partly_crystallised": false, "density_g_cm3": 4.534, "optical_permittivity_zz": 3.624, "gap_ev": {"r2scan": 3.823, "hse06": 4.817, "dielectric_dependent_pbe0": 5.784, "dielectric_dependent_pbe0_with_vibrations": 5.711}, "cations": {"Mg": {"anions_around": 4.615, "median_bond_angstrom": 2.023}, "Y": {"anions_around": 6.133, "median_bond_angstrom": 2.287}}, "largest_force_left_ev_angstrom": 0.061, "structure_from_learned_potential": {"lattice_angstrom": [[11.29, 0.0, 0.0], [0.0, 11.29, 0.0], [0.0, 0.0, 11.29]], "sites_fractional": [["O", 0.6245, 0.8263, 0.0617], ["Mg", 0.6398, 0.6964, 0.4542], ["Y", 0.6179, 0.9779, 0.4675], ["O", 0.4046, 0.1987, 0.1394], ["Mg", 0.2942, 0.3063, 0.7653], ["O", 0.3593, 0.4363, 0.8834], ["O", 0.8565, 0.5524, 0.6702], ["Mg", 0.5625, 0.6886, 0.2198], ["O", 0.3046, 0.7528, 0.3931], ["O", 0.3423, 0.95, 0.923], ["Y", 0.8952, 0.1991, 0.4776], ["O", 0.1212, 0.7587, 0.1525], ["O", 0.9966, 0.4215, 0.5104], ["O", 0.4408, 0.0519, 0.4018], ["Y", 0.1776, 0.3473, 0.4981], ["Y", 0.5885, 0.421, 0.2573], ["O", 0.116, 0.2856, 0.8071], ["O", 0.7971, 0.3039, 0.6161], ["Y", 0.0208, 0.9291, 0.3386], ["O", 0.275, 0.4409, 0.6361], ["O", 0.2879, 0.4607, 0.37], ["Y", 0.283, 0.3457, 0.2019], ["O", 0.6904, 0.5681, 0.1708], ["Y", 0.492, 0.2989, 0.9757], ["O", 0.7876, 0.0513, 0.5519], ["O", 0.3811, 0.1841, 0.8612], ["O", 0.1116, 0.2899, 0.3156], ["O", 0.5393, 0.8143, 0.82], ["O", 0.1675, 0.2432, 0.0846], ["O", 0.812, 0.8209, 0.7751], ["Y", 0.9366, 0.6562, 0.8215], ["Y", 0.2478, 0.5707, 0.7717], ["Y", 0.4356, 0.8146, 0.0197], ["O", 0.6579, 0.301, 0.8703], ["O", 0.8827, 0.125, 0.7863], ["O", 0.8245, 0.9909, 0.0252], ["O", 0.1904, 0.9556, 0.4317], ["Y", 0.966, 0.6233, 0.5221], ["O", 0.0954, 0.6826, 0.6753], ["Y", 0.8581, 0.6537, 0.237], ["Y", 0.4207, 0.5254, 0.5085], ["O", 0.5397, 0.5836, 0.3626], ["O", 0.7592, 0.6111, 0.8966], ["O", 0.8933, 0.8392, 0.2172], ["Y", 0.0065, 0.9067, 0.0591], ["Mg", 0.4655, 0.201, 0.5054], ["O", 0.3156, 0.2228, 0.5853], ["Y", 0.7247, 0.9276, 0.1856], ["Y", 0.6693, 0.684, 0.7432], ["Mg", 0.0474, 0.1691, 0.2011], ["O", 0.3911, 0.95, 0.169], ["Y", 0.2286, 0.6407, 0.259], ["Y", 0.1927, 0.8708, 0.835], ["O", 0.6395, 0.0564, 0.8684], ["Y", 0.0615, 0.3771, 0.9947], ["O", 0.5963, 0.5719, 0.6024], ["O", 0.6432, 0.8171, 0.3259], ["Y", 0.2077, 0.7905, 0.5517], ["Y", 0.6992, 0.1731, 0.7167], ["O", 0.7967, 0.3373, 0.3546], ["O", 0.9814, 0.8277, 0.5063], ["O", 0.1172, 0.0127, 0.1843], ["O", 0.5495, 0.0991, 0.6205], ["Y", 0.4633, 0.0272, 0.791], ["Mg", 0.1323, 0.6536, 0.0136], ["O", 0.0313, 0.5984, 0.3361], ["O", 0.4499, 0.4291, 0.1247], ["Mg", 0.7774, 0.2089, 0.2329], ["O", 0.5426, 0.3528, 0.4547], ["Y", 0.9051, 0.9387, 0.6571], ["Mg", 0.0552, 0.1206, 0.8111], ["Y", 0.7194, 0.4489, 0.5198], ["Mg", 0.4554, 0.7986, 0.6636], ["Mg", 0.7022, 0.8986, 0.912], ["Mg", 0.3314, 0.9194, 0.3314], ["O", 0.6571, 0.0837, 0.2765], ["O", 0.2008, 0.5032, 0.1059], ["O", 0.8914, 0.3579, 0.9005], ["Y", 0.2127, 0.0677, 0.5795], ["Mg", 0.3603, 0.5444, 0.0263], ["O", 0.3482, 0.6723, 0.6314], ["O", 0.9192, 0.0939, 0.3174], ["Y", 0.9527, 0.3648, 0.7173], ["O", 0.6038, 0.8175, 0.576], ["O", 0.916, 0.2506, 0.1229], ["O", 0.4041, 0.6723, 0.1443], ["O", 0.0788, 0.5363, 0.8801], ["Mg", 0.4864, 0.0842, 0.2351], ["Y", 0.7997, 0.1819, 0.9667], ["O", 0.287, 0.6958, 0.9228], ["O", 0.0598, 0.1901, 0.5704], ["O", 0.9282, 0.5076, 0.1185], ["Y", 0.7629, 0.4614, 0.0117], ["O", 0.6731, 0.2992, 0.1134], ["O", 0.3237, 0.9167, 0.6684], ["Y", 0.268, 0.0747, 0.0561], ["Y", 0.9698, 0.4147, 0.2921], ["O", 0.0426, 0.7789, 0.9219], ["O", 0.1129, 0.0191, 0.9378], ["O", 0.0896, 0.9769, 0.7029], ["O", 0.7955, 0.6089, 0.422]]}, "structure_after_r2scan": {"lattice_angstrom": [[11.078, -0.088, 0.07], [-0.088, 11.44, -0.094], [0.07, -0.094, 11.306]], "sites_fractional": [["O", 0.6272, 0.8216, 0.06], ["Mg", 0.6446, 0.6984, 0.4514], ["Y", 0.6143, 0.9771, 0.4684], ["O", 0.4067, 0.2016, 0.142], ["Mg", 0.2938, 0.3077, 0.7628], ["O", 0.3611, 0.4377, 0.8779], ["O", 0.8575, 0.5546, 0.667], ["Mg", 0.567, 0.6869, 0.2176], ["O", 0.296, 0.7596, 0.385], ["O", 0.3397, 0.9453, 0.9226], ["Y", 0.8948, 0.2071, 0.4793], ["O", 0.0924, 0.7366, 0.1597], ["O", 0.9928, 0.4143, 0.5133], ["O", 0.4345, 0.0562, 0.4054], ["Y", 0.1767, 0.3433, 0.4937], ["Y", 0.5946, 0.4245, 0.2593], ["O", 0.1136, 0.2796, 0.8039], ["O", 0.7971, 0.3067, 0.624], ["Y", 0.0124, 0.9472, 0.3521], ["O", 0.2654, 0.4443, 0.6327], ["O", 0.2905, 0.4613, 0.3661], ["Y", 0.2851, 0.3476, 0.1989], ["O", 0.7052, 0.569, 0.1753], ["Y", 0.4904, 0.2996, 0.9754], ["O", 0.7908, 0.0503, 0.548], ["O", 0.3741, 0.1814, 0.8649], ["O", 0.1125, 0.2935, 0.3096], ["O", 0.5348, 0.8091, 0.8214], ["O", 0.17, 0.2402, 0.0801], ["O", 0.8119, 0.8197, 0.7783], ["Y", 0.9354, 0.662, 0.8182], ["Y", 0.248, 0.5743, 0.768], ["Y", 0.435, 0.8131, 0.0182], ["O", 0.6541, 0.2918, 0.8687], ["O", 0.8794, 0.111, 0.7881], ["O", 0.8256, 0.9932, 0.0315], ["O", 0.1891, 0.9595, 0.4348], ["Y", 0.9702, 0.6221, 0.5204], ["O", 0.0966, 0.694, 0.6829], ["Y", 0.8905, 0.6603, 0.2336], ["Y", 0.422, 0.5239, 0.5071], ["O", 0.5396, 0.5858, 0.3602], ["O", 0.7577, 0.6035, 0.8927], ["O", 0.8905, 0.8498, 0.2297], ["Y", 0.0045, 0.9044, 0.0672], ["Mg", 0.4702, 0.2054, 0.5075], ["O", 0.3193, 0.2308, 0.5897], ["Y", 0.7186, 0.9272, 0.189], ["Y", 0.666, 0.6829, 0.7455], ["Mg", 0.0479, 0.1695, 0.199], ["O", 0.3928, 0.9537, 0.1662], ["Y", 0.2298, 0.636, 0.2584], ["Y", 0.1871, 0.8666, 0.8342], ["O", 0.6378, 0.0525, 0.8723], ["Y", 0.0649, 0.3708, 0.9909], ["O", 0.5976, 0.5737, 0.6005], ["O", 0.6335, 0.8218, 0.3285], ["Y", 0.2054, 0.7969, 0.5489], ["Y", 0.7023, 0.1701, 0.7185], ["O", 0.7919, 0.3407, 0.3546], ["O", 0.9842, 0.8241, 0.5068], ["O", 0.1182, 0.011, 0.1906], ["O", 0.5479, 0.0996, 0.6221], ["Y", 0.4611, 0.0274, 0.7936], ["Mg", 0.1207, 0.6413, 0.0148], ["O", 0.041, 0.5848, 0.3399], ["O", 0.456, 0.4334, 0.1204], ["Mg", 0.7768, 0.2083, 0.2357], ["O", 0.5439, 0.3572, 0.4548], ["Y", 0.9029, 0.9403, 0.6588], ["Mg", 0.0538, 0.1155, 0.8159], ["Y", 0.7259, 0.4514, 0.5234], ["Mg", 0.4566, 0.7985, 0.6626], ["Mg", 0.7054, 0.8996, 0.9139], ["Mg", 0.325, 0.9232, 0.326], ["O", 0.6544, 0.0847, 0.2787], ["O", 0.2012, 0.4983, 0.1008], ["O", 0.8886, 0.3477, 0.9027], ["Y", 0.2236, 0.0697, 0.5811], ["Mg", 0.3616, 0.5445, 0.023], ["O", 0.3469, 0.6738, 0.6246], ["O", 0.9142, 0.107, 0.3144], ["Y", 0.9567, 0.3785, 0.7246], ["O", 0.6091, 0.8188, 0.5772], ["O", 0.9197, 0.2603, 0.1266], ["O", 0.4044, 0.6727, 0.1422], ["O", 0.0689, 0.5262, 0.8651], ["Mg", 0.4835, 0.0893, 0.2391], ["Y", 0.7931, 0.1806, 0.9706], ["O", 0.2818, 0.6915, 0.9263], ["O", 0.0668, 0.1783, 0.5496], ["O", 0.9417, 0.511, 0.1079], ["Y", 0.7682, 0.4639, 0.015], ["O", 0.6758, 0.2986, 0.1119], ["O", 0.3272, 0.9164, 0.6679], ["Y", 0.2705, 0.0751, 0.0532], ["Y", 0.9664, 0.4099, 0.2816], ["O", 0.0401, 0.7742, 0.9304], ["O", 0.1089, 0.0141, 0.9416], ["O", 0.0922, 0.9781, 0.7029], ["O", 0.8029, 0.6116, 0.4204]]}, "run_times": ["r²SCAN and HSE06 on the channel's crystal in our DFT code (4 atoms): 11 s on 16 vCPUs (Intel Xeon).", "melt, quench and vibrations of the glass with PET-MAD, 6 runs (101 atoms): 1,499 to 1,722 s each on 4 vCPUs (AMD EPYC).", "r²SCAN relaxation of the glass in our DFT code, 6 runs (101 atoms): 136 to 743 s each on 16 vCPUs (AMD EPYC, Intel Xeon).", "levels of the glass in our DFT code, once with HSE06 and twice with dielectric-dependent PBE0, 6 runs (101 atoms): 193 to 607 s each on 16 vCPUs (AMD EPYC, Intel Xeon).", "melt and quench of the insulator on the channel with PET-MAD, 10 runs (285 atoms): 674 to 2,874 s each on 16 vCPUs (AMD EPYC, Intel Xeon).", "r²SCAN relaxation of the stack in our DFT code, 10 runs (375 atoms): 309 to 876 s each on 16 vCPUs (AMD EPYC, Intel Xeon)."]}